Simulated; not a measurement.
{"formula": "SrRu2Sb2", "space_group": "I4/mmm", "property": "band gap", "method": {"name": "HSE06, without phonons or spin–orbit coupling, but for the values that name the coupling", "program": "dft", "known_error": "In our tests HSE06 closed several narrow gaps, of up to 0.3 eV, and an optical one of 0.75 eV. A zero can also be false where the real crystal has a lower symmetry."}, "values": {"band_gap_eV": 0.0, "band_gap_with_spin_orbit_eV": 0.0}, "structure": {"cell": {"a": 4.463, "c": 11.39}, "sites": [["Sr", "2a", 0, 0, 0], ["Ru", "4d", 0, 0.5, 0.25], ["Sb", "4e", 0, 0, 0.3631]], "relaxed_in": "r²SCAN", "starting_structure": "a calculated one from the Materials Project"}, "ground_state": {"method": "r²SCAN", "program": "dft", "energy_above_hull_meV_per_atom": 48, "band_gap_eV": 0.0, "band_gap_with_spin_orbit_eV": 0.0, "magnetic_order": "none"}, "notes_on_the_results": {"notes": ["When HSE06 is made self-consistent with spin–orbit coupling, there is still no gap."]}, "run_times": {"this_property": ["HSE06 single point with band energies (5 atoms, 147 k-points, bands at 7 k-points): 11 s on 16 vCPUs (AMD EPYC).", "r²SCAN+SOC single point with band energies (5 atoms, 243 k-points, with a search for the band edges over many further k-points): 12 s on 16 vCPUs (AMD EPYC).", "HSE06+SOC single point with band energies (5 atoms, 147 k-points, bands at 3 k-points): 86 s on 16 vCPUs (AMD EPYC).", "Together these used 29 vCPU-minutes."]}}